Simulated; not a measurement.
{"material": "amorphous Si₇₅H₂₅ at 1.947 g/cm³", "family": "covalent amorphous films", "design": {"base": "Si", "second": "H", "second_percent": 25, "third": null, "third_percent": 0, "fourth": null, "fourth_percent": 0, "packing": 88}, "nominal_atomic_percent": {"H": 25.0, "Si": 75.0}, "method": "Learned potentials (NEPs) cooled 6 melts of about 120 atoms (starting temperature 2100 to 2300 K) at 4.8 to 290 K/ps, at the design's density. Of several coolings of each, the amorphous one of lowest energy was annealed by the learned potential PET-MAD. The amorphous ones were 6 from NEP89. r²SCAN+rVV10 then relaxed each glass's atoms at 0 K. Springs hindered gas molecules from forming while it was hot, and where there is Si they also hinder any O from bonding to C or H. The density is an input. So fast a quench leaves far more dangling bonds than a real film has, and the composition may really crystallise or unmix. VASP then calculated the cells in r²SCAN+rVV10 at one k-point, without spin. A cell counts as relaxed if no force is over 0.15 eV/Å. A learned potential proposes how the ions follow a strain or a field, and directions in which it slides are pinned. That can leave one cell's modulus a fifth too high. The moduli are Voigt's averages, an upper bound. Neighbours are counted within 0.4 Å of the sum of their covalent radii but not across four-membered rings, and their means are over the atoms other than hydrogen. The mean bond length averages each kind of bond's median, and leaves out bonds to hydrogen. The formation energy is from the elements' crystals and molecules, whose runs had their own cutoff and k-meshes, with no correction. The electrons' responses are plain r²SCAN's. The spectrum is of independent electrons on a finer mesh, with the empty bands raised by HSE06's shift. The index is at 633 nm, from ε∞ in a finite field, with that spectrum's dispersion. A defect's absorption can pull a cell's index below √ε∞.", "check_against_measurements": {"summary": "Against measurements on deposited films, at their measured densities, this method's mean error, and its root-mean-square error in a change, were: Young's modulus 15% high and 31% (9 cases, and 4 with no value); index 31% high and 76% (10 cases, and 7 with no value); dielectric constant κ 4% low and 23% (13 cases, and 1 with no value). Over amorphous materials of all sorts, they were 1% high and 2% for 50 bond lengths, and 1% high and 13% for 53 coordination numbers. The index did no better than predicting no change. No formation energy or thermal conductivity was compared.", "properties": {"Young's modulus": {"bar": "missed, with an error in a change of 31%, against a bar of 22% and 143% for predicting no change", "least_change_taken_as_resolved": "37%"}, "dielectric constant κ": {"bar": "missed, with an error in a change of 23%, against a bar of 15% and 40% for predicting no change", "least_change_taken_as_resolved": "27%"}, "mean bond length": {"bar": "missed, with an error in a change of 2.7% among films, against a bar of 2% and 22% for predicting no change", "least_change_taken_as_resolved": "4%"}, "mean coordination number": {"bar": "missed, with an error in a change of 13% (15% among films), against a bar of 10% and 69% for predicting no change", "least_change_taken_as_resolved": "17%"}}, "failed": {"refractive index": "an error in a change of 76%, against a bar of 3.5% and 18% for predicting no change"}}, "caution": "Some of these results are doubtful; see the notes after them.", "density_g_per_cm3": {"mean": 1.947, "standard_error": 0.0, "cells": 6}, "youngs_modulus_gpa": {"mean": 70.376, "standard_error": 1.818, "cells": 6}, "refractive_index": {"mean": 3.499, "standard_error": 0.023, "cells": 4}, "static_dielectric_constant": {"mean": 10.764, "standard_error": 0.361, "cells": 4}, "mean_coordination": {"mean": 3.989, "standard_error": 0.006, "cells": 6}, "mean_bond_length_angstrom": {"mean": 2.355, "standard_error": 0.004, "cells": 6}, "formation_energy_ev_per_atom": {"mean": 0.204, "standard_error": 0.006, "cells": 6}, "pressure_gpa": {"mean": 0.026, "standard_error": 0.334, "cells": 6}, "reuss_lower_bound_on_youngs_modulus_gpa": 66.292, "neighbours": {"H": {"Si": {"number": 1.011, "median_distance_angstrom": 1.494}}, "Si": {"H": {"number": 0.337, "median_distance_angstrom": 1.494}, "Si": {"number": 3.652, "median_distance_angstrom": 2.355}}}, "notes_on_the_results": {"known_limit": "A later test found that the cells of amorphous Si₇₅H₂₅ at 1.947 g/cm³ (a packing of 88) have partly unmixed. On average, Si is 96% of the atoms in a cell's richer half and 57% in the other, where a random mix would give about 81% and 69%. The means over the cells may therefore depend on their size, and needn't be a uniform film's. ", "remarks": ["Cell 4's response to a field is kept, but is doubtful. Its gap in r²SCAN is under 0.25 eV on the spectrum's finer mesh, and defect levels often inflate such a cell's ε∞, which here is 9.9.", "Where a cell's gap on that mesh is over 0.25 eV, ε∞ is 10.3, 9.5, 9.1.", "HSE06's highest filled and lowest empty levels at Γ, which may be a defect's, lie 0.80, 1.26, 1.11, 0.76 eV apart in the cells. It puts the six levels on each side of the gap 0.40 eV further apart, on average, than r²SCAN does.", "The cells' own indices are 3.549, 3.526, 3.461, 3.463.", "These cells' mean spectrum absorbs at the index's wavelength (α is about 50,000 cm⁻¹), so that figure is the real part."]}, "run_times": ["melt and quenches on learned NEPs in LAMMPS, and an anneal on PET-MAD-S 1.6, 6 runs (120 atoms): 5,504 to 5,695 s each on 4 vCPUs (AMD EPYC).", "r²SCAN+rVV10 relaxation in VASP, 6 runs (120 atoms): 281 to 620 s each on 16 vCPUs (AMD EPYC, Intel Xeon).", "r²SCAN response to a field in VASP, 4 runs (120 atoms): 769 to 1,935 s each on 16 vCPUs (AMD EPYC, Intel Xeon).", "r²SCAN+rVV10 force constants in VASP, 4 runs (120 atoms): 540 to 1,011 s each on 16 vCPUs (AMD EPYC).", "r²SCAN+rVV10 elastic constants in VASP, 6 runs (120 atoms): 478 to 1,326 s each on 16 vCPUs (AMD EPYC, Intel Xeon).", "HSE06 levels in VASP, 4 runs (120 atoms): 70 to 123 s each on 16 vCPUs (AMD EPYC).", "r²SCAN optical spectrum in VASP, 4 runs (120 atoms): 347 to 384 s each on 16 vCPUs (AMD EPYC, Intel Xeon)."]}